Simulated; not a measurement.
{"series": "NiCl2* → NiCl* + Cl*, on the clean faces of conductors", "what_changes": "the face", "about": "These values are gathered from the members' own records, and the series may have further members that aren't given here. A pair of members is compared in the methods that have both. The methods disagree on it if two put it in opposite orders, each by more than any stated margin, and it's otherwise too close to tell if one is within that margin. Signs are counted likewise. A percentage is null where the mean size is within the margin. Agreement between methods doesn't show that they're right.", "quantities": [{"quantity": "the reaction's energy, in eV", "methods_and_checks": ["Plane-wave PAW DFT. rev-vdW-DF2 made the structures and vibrations, from starts that learned potentials proposed, and r²SCAN+rVV10, optB88-vdW and RPBE are single points on those structures. optB88-vdW is close kin to rev-vdW-DF2, so their agreement shows little, and RPBE has no dispersion, so it binds large fragments too weakly. A star marks what is adsorbed. Each fragment is alone in its cell on a clean face, where a film that grows is crowded and rough. Energies are electronic, with no zero-point energy unless they say so. Against 9 binding energies of H, O and small molecules on Ru, Rh and Ir, derived from measurements, the mean absolute error was 0.33 eV (29% of the mean size) in rev-vdW-DF2, 0.49 (43%) in r²SCAN+rVV10, 0.33 (29%) in optB88-vdW and 0.29 (25%) in RPBE. In rev-vdW-DF2, all of them were too strong. RPBE's error is mostly that of NH₃ and two alkanes, which it binds too weakly or not at all. In rev-vdW-DF2, 7 differences between them of over 0.2 eV (0.61 on average) were 25% off, and 100% had the right sign. So rev-vdW-DF2 missed our pass mark (0.2 eV and 25%, with differences under 50% off and 85% right in sign). Trends between faces are barely tested. No measured case had a halogen, a precursor or a large ligand, or was on Mo or a compound. In all 26 whole reactions that were checked against tabulated enthalpies (of metal halides, carbonyls and RuO₄), all four methods put the way from the gaseous precursor to the film too far uphill, by a mean 1.6 to 1.9 eV a molecule (47% to 57% of the mean size). Their spread doesn't show this error, and how it's shared among the steps is unknown."], "members": [{"member": "Ni(111)", "rev-vdW-DF2": 0.14, "r²SCAN+rVV10": 0.07, "optB88-vdW": 0.14, "RPBE": 0.12}, {"member": "NiAl(100)", "rev-vdW-DF2": -0.15, "r²SCAN+rVV10": -0.08, "optB88-vdW": -0.17, "RPBE": -0.2}, {"member": "NiAl(110)", "rev-vdW-DF2": 0.14, "r²SCAN+rVV10": 0.11, "optB88-vdW": 0.15, "RPBE": 0.25}, {"member": "NiSi(010)", "rev-vdW-DF2": -0.52, "r²SCAN+rVV10": -0.62, "optB88-vdW": -0.56, "RPBE": -0.51}, {"member": "NiSi(111)", "rev-vdW-DF2": -0.75, "r²SCAN+rVV10": -0.78, "optB88-vdW": -0.76, "RPBE": -0.87}, {"member": "NiSi₂(111)", "rev-vdW-DF2": -0.89, "r²SCAN+rVV10": -1.12, "optB88-vdW": -0.81, "RPBE": -0.98}, {"member": "Ni₂Al₃(10-11)", "rev-vdW-DF2": -0.26, "r²SCAN+rVV10": -0.16, "optB88-vdW": -0.26, "RPBE": -0.29}, {"member": "δ-Ni₂Si(100)", "rev-vdW-DF2": -0.18, "r²SCAN+rVV10": -0.25, "optB88-vdW": -0.13, "RPBE": -0.12}], "agreement": {"margin": 0.05, "all methods but RPBE": {"on_each_member's_sign": {"agree": 8, "disagree": 0}, "on_each_pair's_order": {"agree": 24, "disagree": 1, "too_close_to_tell": 3}}, "all methods": {"on_each_member's_sign": {"agree": 8, "disagree": 0}, "on_each_pair's_order": {"agree": 24, "disagree": 2, "too_close_to_tell": 2}}, "r²SCAN+rVV10 against rev-vdW-DF2": {"on_each_member's_sign": {"agree": 8, "disagree": 0}, "on_each_pair's_order": {"agree": 25, "disagree": 1, "too_close_to_tell": 2}, "mean_difference": -0.045, "mean_absolute_difference_as_percent_of_the_mean_size": 23.1, "mean_absolute_difference_in_changes_between_members_as_percent_of_their_mean_size": 25.8}, "optB88-vdW against rev-vdW-DF2": {"on_each_member's_sign": {"agree": 8, "disagree": 0}, "on_each_pair's_order": {"agree": 25, "disagree": 0, "too_close_to_tell": 3}, "mean_difference": 0.00875, "mean_absolute_difference_as_percent_of_the_mean_size": 6.9, "mean_absolute_difference_in_changes_between_members_as_percent_of_their_mean_size": 9.7}, "RPBE against rev-vdW-DF2": {"on_each_member's_sign": {"agree": 8, "disagree": 0}, "on_each_pair's_order": {"agree": 26, "disagree": 0, "too_close_to_tell": 2}, "mean_difference": -0.0162, "mean_absolute_difference_as_percent_of_the_mean_size": 16.2, "mean_absolute_difference_in_changes_between_members_as_percent_of_their_mean_size": 19.8}}}, {"quantity": "the barrier, as the rise from the reactants to the highest of them, the top and the products, in eV", "methods_and_checks": ["Plane-wave PAW DFT. rev-vdW-DF2 made the structures and vibrations, from starts that learned potentials proposed, and r²SCAN+rVV10, optB88-vdW and RPBE are single points on those structures. optB88-vdW is close kin to rev-vdW-DF2, so their agreement shows little, and RPBE has no dispersion, so it binds large fragments too weakly. A star marks what is adsorbed. Each fragment is alone in its cell on a clean face, where a film that grows is crowded and rough. Energies are electronic, with no zero-point energy unless they say so. Against 15 barriers of small molecules on Ru, Rh, Ir and NiAl, derived from measurements (three are those of functionals that match molecular beams, one of them RPBE), the mean absolute error was 0.41 eV (46% of the mean size) in rev-vdW-DF2, 0.50 (55%) in r²SCAN+rVV10, 0.35 (39%) in optB88-vdW and 0.16 (18%) in RPBE. On average rev-vdW-DF2 put the 7 from the gas 0.56 eV (77%) too low, the 5 splittings on the surface 0.29 eV (31%) too low and the 3 recombinations 0.28 eV (22%) too high. In rev-vdW-DF2, 29 differences between them of over 0.2 eV (0.87 on average) were 58% off, and 86% had the right sign. So rev-vdW-DF2 missed our pass mark (0.2 eV and 25%, with differences under 50% off and 85% right in sign). RPBE met it. Trends between faces are barely tested. No measured case had a halogen, a precursor or a large ligand, or was on Mo or a silicide. In all 26 whole reactions that were checked against tabulated enthalpies (of metal halides, carbonyls and RuO₄), all four methods put the way from the gaseous precursor to the film too far uphill, by a mean 1.6 to 1.9 eV a molecule (47% to 57% of the mean size). Their spread doesn't show this error, and how it's shared among the steps is unknown."], "members": [{"member": "Ni(111)", "rev-vdW-DF2": 0.32, "r²SCAN+rVV10": 0.27, "optB88-vdW": 0.32, "RPBE": 0.31}, {"member": "NiAl(100)", "note": "On PET-MAD the molecule broke as it landed in 21 of 112 tries, so it probably also has a faster way to split than this one.", "rev-vdW-DF2": 0.16, "r²SCAN+rVV10": 0.22, "optB88-vdW": 0.16, "RPBE": 0.15}, {"member": "NiAl(110)", "rev-vdW-DF2": 0.23, "r²SCAN+rVV10": 0.2, "optB88-vdW": 0.23, "RPBE": 0.37}, {"member": "NiSi(010)", "note": "On a rigid slab the saddle has no imaginary mode, so its lowest one is left out of the rates. On PET-MAD the molecule broke as it landed in 17 of 112 tries, so it probably also has a faster way to split than this one.", "rev-vdW-DF2": 0.02, "r²SCAN+rVV10": 0.05, "optB88-vdW": 0.0, "RPBE": 0.02}, {"member": "NiSi(111)", "note": "On PET-MAD the molecule broke as it landed in 30 of 112 tries, so it probably also has a faster way to split than this one.", "rev-vdW-DF2": 0.2, "r²SCAN+rVV10": 0.25, "optB88-vdW": 0.21, "RPBE": 0.18}, {"member": "NiSi₂(111)", "note": "On PET-MAD the molecule broke as it landed in 18 of 48 tries, so it probably also has a faster way to split than this one.", "rev-vdW-DF2": 0.06, "r²SCAN+rVV10": 0.0, "optB88-vdW": 0.08, "RPBE": 0.0}, {"member": "Ni₂Al₃(10-11)", "note": "On PET-MAD the molecule broke as it landed in 14 of 112 tries, so it probably also has a faster way to split than this one.", "rev-vdW-DF2": 0.12, "r²SCAN+rVV10": 0.2, "optB88-vdW": 0.1, "RPBE": 0.12}, {"member": "δ-Ni₂Si(100)", "rev-vdW-DF2": 0.22, "r²SCAN+rVV10": 0.22, "optB88-vdW": 0.24, "RPBE": 0.22}], "agreement": {"margin": 0.05, "all methods but RPBE": {"on_each_member's_sign": {"agree": 6, "disagree": 0, "too_close_to_tell": 2}, "on_each_pair's_order": {"agree": 13, "disagree": 0, "too_close_to_tell": 15}}, "all methods": {"on_each_member's_sign": {"agree": 6, "disagree": 0, "too_close_to_tell": 2}, "on_each_pair's_order": {"agree": 12, "disagree": 1, "too_close_to_tell": 15}}, "r²SCAN+rVV10 against rev-vdW-DF2": {"on_each_member's_sign": {"agree": 6, "disagree": 0, "too_close_to_tell": 2}, "on_each_pair's_order": {"agree": 14, "disagree": 0, "too_close_to_tell": 14}, "mean_difference": 0.01, "mean_absolute_difference_as_percent_of_the_mean_size": 27.1, "mean_absolute_difference_in_changes_between_members_as_percent_of_their_mean_size": 54.7}, "optB88-vdW against rev-vdW-DF2": {"on_each_member's_sign": {"agree": 7, "disagree": 0, "too_close_to_tell": 1}, "on_each_pair's_order": {"agree": 21, "disagree": 0, "too_close_to_tell": 7}, "mean_difference": 0.00125, "mean_absolute_difference_as_percent_of_the_mean_size": 6.8, "mean_absolute_difference_in_changes_between_members_as_percent_of_their_mean_size": 15.5}, "RPBE against rev-vdW-DF2": {"on_each_member's_sign": {"agree": 6, "disagree": 0, "too_close_to_tell": 2}, "on_each_pair's_order": {"agree": 21, "disagree": 1, "too_close_to_tell": 6}, "mean_difference": 0.005, "mean_absolute_difference_as_percent_of_the_mean_size": 18.0, "mean_absolute_difference_in_changes_between_members_as_percent_of_their_mean_size": 46.8}}}]}